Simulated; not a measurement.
{"series": "Monolayers with Sn as an interstitial", "what_changes": "the host", "about": "These values are gathered from the members' own records, and the series may have further members that aren't given here. A pair of members is compared in the methods that have both. The methods disagree on it if two put it in opposite orders, each by more than any stated margin, and it's otherwise too close to tell if one is within that margin. Signs are counted likewise. A percentage is null where the mean size is within the margin. Agreement between methods doesn't show that they're right.", "quantities": [{"quantity": "the neutral defect's formation energy, with every element from its own phase, in eV", "methods_and_checks": ["Plane-wave DFT, of single defects or pairs in free-standing monolayers, in cells of 72 to 252 sites at Γ, with no spin–orbit coupling. Each charge's lowest shape and spin was searched for, and charged cells are corrected to a lone defect. HSE06, r²SCAN+rVV10 and rev-vdW-DF2 are relaxed on their own lattices. The screened hybrid, whose exact exchange follows the sheet's screening, is a single point on HSE06's structure. X_Y is X on a site of Y, v a vacancy, ad an adatom and i an interstitial. The levels missed their lab check, by about 15% of the gap against 12 that were measured on substrates, and ordered those no better than chance. HSE06's type of doping was right in 24 of 26 cases. No formation energy was checked against a measurement."], "members": [{"member": "Sn_i in SnS₂", "note": "At the charge 0 the same atoms were 1.2 eV lower as another defect, in HSE06, which isn't counted.", "HSE06": 2.2, "r²SCAN+rVV10": 2.27, "rev-vdW-DF2": 1.57}, {"member": "Sn_i in SnSe₂", "note": "The defect overlaps its images, so this value depends on the cell's size. In r²SCAN+rVV10 it moves by +0.31 eV from Γ to the zone's boundary. In r²SCAN+rVV10 and rev-vdW-DF2 a carrier spreads over the cell, unlike in HSE06. At the charge 0, r²SCAN+rVV10 has another shape or spin than HSE06, and rev-vdW-DF2 starts from that. At the charge 0 the same atoms were 0.6 eV lower as another defect, in HSE06, which isn't counted.", "HSE06": 1.1, "r²SCAN+rVV10": 0.99, "rev-vdW-DF2": 0.33}], "agreement": {"margin": 0.1, "all methods": {"on_each_member's_sign": {"agree": 2, "disagree": 0}, "on_each_pair's_order": {"agree": 1, "disagree": 0}}, "r²SCAN+rVV10 against HSE06": {"on_each_member's_sign": {"agree": 2, "disagree": 0}, "on_each_pair's_order": {"agree": 1, "disagree": 0}, "mean_difference": -0.02, "mean_absolute_difference_as_percent_of_the_mean_size": 5.5, "mean_absolute_difference_in_changes_between_members_as_percent_of_their_mean_size": 16.4}, "rev-vdW-DF2 against HSE06": {"on_each_member's_sign": {"agree": 2, "disagree": 0}, "on_each_pair's_order": {"agree": 1, "disagree": 0}, "mean_difference": -0.7, "mean_absolute_difference_as_percent_of_the_mean_size": 42.4, "mean_absolute_difference_in_changes_between_members_as_percent_of_their_mean_size": 12.7}}}, {"quantity": "the (+1/0) level, in eV above the middle of each method's own gap", "methods_and_checks": ["Plane-wave DFT, of single defects or pairs in free-standing monolayers, in cells of 72 to 252 sites at Γ, with no spin–orbit coupling. Each charge's lowest shape and spin was searched for, and charged cells are corrected to a lone defect. HSE06, r²SCAN+rVV10 and rev-vdW-DF2 are relaxed on their own lattices. The screened hybrid, whose exact exchange follows the sheet's screening, is a single point on HSE06's structure. X_Y is X on a site of Y, v a vacancy, ad an adatom and i an interstitial. The levels missed their lab check, by about 15% of the gap against 12 that were measured on substrates, and ordered those no better than chance. HSE06's type of doping was right in 24 of 26 cases. No formation energy was checked against a measurement."], "members": [{"member": "Sn_i in SnS₂", "note": "HSE06's gap is 2.52 eV. In rev-vdW-DF2 a carrier spreads over the cell, unlike in HSE06. At the charge +1, r²SCAN+rVV10 has another shape or spin than HSE06, and rev-vdW-DF2 starts from that. At the charge +1 the same atoms were 1.2 eV lower as another defect, in r²SCAN+rVV10's rough search, which isn't counted. At the charge 0 the same atoms were 1.2 eV lower as another defect, in HSE06, which isn't counted.", "HSE06": 0.36, "screened hybrid": 0.4, "r²SCAN+rVV10": 0.37, "rev-vdW-DF2": 0.25}, {"member": "Sn_i in SnSe₂", "note": "HSE06's gap is 1.52 eV. A carrier spreads over the cell at one of the two charges, so this value depends on the cell's size. In r²SCAN+rVV10 it moves by +0.20 eV from Γ to the zone's boundary. At the charge 0, r²SCAN+rVV10 has another shape or spin than HSE06, and rev-vdW-DF2 starts from that. At the charge +1 the same atoms were 0.5 eV lower as another defect, in r²SCAN+rVV10's rough search, which isn't counted. At the charge 0 the same atoms were 0.6 eV lower as another defect, in HSE06, which isn't counted.", "HSE06": 0.29, "screened hybrid": 0.3, "r²SCAN+rVV10": 0.15, "rev-vdW-DF2": -0.03}], "agreement": {"margin": 0.1, "all methods": {"on_each_member's_sign": {"agree": 1, "disagree": 0, "too_close_to_tell": 1}, "on_each_pair's_order": {"agree": 0, "disagree": 0, "too_close_to_tell": 1}}, "screened hybrid against HSE06": {"on_each_member's_sign": {"agree": 2, "disagree": 0}, "on_each_pair's_order": {"agree": 0, "disagree": 0, "too_close_to_tell": 1}, "mean_difference": 0.025, "mean_absolute_difference_as_percent_of_the_mean_size": 7.7, "mean_absolute_difference_in_changes_between_members_as_percent_of_their_mean_size": null}, "r²SCAN+rVV10 against HSE06": {"on_each_member's_sign": {"agree": 2, "disagree": 0}, "on_each_pair's_order": {"agree": 0, "disagree": 0, "too_close_to_tell": 1}, "mean_difference": -0.065, "mean_absolute_difference_as_percent_of_the_mean_size": 23.1, "mean_absolute_difference_in_changes_between_members_as_percent_of_their_mean_size": null}, "rev-vdW-DF2 against HSE06": {"on_each_member's_sign": {"agree": 1, "disagree": 0, "too_close_to_tell": 1}, "on_each_pair's_order": {"agree": 0, "disagree": 0, "too_close_to_tell": 1}, "mean_difference": -0.215, "mean_absolute_difference_as_percent_of_the_mean_size": 66.2, "mean_absolute_difference_in_changes_between_members_as_percent_of_their_mean_size": null}}}]}